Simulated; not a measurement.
{"material": "PdSn₄ on GaN(000-1)", "family": "contacts to nitride semiconductors", "design": {"semiconductor": "GaN", "face": "(000-1)", "contact": "PdSn4"}, "name": "PdSn₄ on GaN(000-1)", "semiconductor": "GaN", "semiconductor_face": "(000-1)", "contact": "PdSn4", "contact_structure": "relaxed from COD 1536196", "contact_space_group": "Ccce", "spin": "none, so any magnetic order is left out", "terminating_element": null, "segregated_element": null, "method": "Periodic cells of alternating semiconductor and contact, each with two interfaces and its own orientation of the contact, which takes the strain. The learned potential PET-MAD chose each cell's endings and arrangement. Our DFT code then relaxed all but the semiconductor's middle in r²SCAN (PAW, 480 eV). A barrier joins r²SCAN's Fermi level to the bulk's HSE06 band edges through the electrostatic potential in that middle, with spin–orbit coupling in the valence edge. It is the named face's, and the interface energy is the mean of that face's and the opposite one's. The interface energy is against the bulk semiconductor and the strained contact, whose strain energy is the learned potential's, at the chemical potentials given, which are in the middle of any range that is left free, and against the pure element for any added atoms. That with no reservoir has each cell at the potentials that favour it least, of those that the two crystals allow. A relaxation has settled once its forces are under 0.12 eV/Å and the next step promises under 0.03 eV, or once they are under 0.35 eV/Å and two steps have gained under 0.03 eV.", "check_against_measurements": {"summary": "This method failed its comparison with measurements on such contacts. Against published electron barriers of 13 contacts on GaN and AlN, it was 1.16 eV off (root mean square), though studies of n-type and p-type layers differ by more than that among themselves. Within one study, the difference between two contacts was 1.00 eV off, which is worse than the 0.42 eV of predicting none. AlGaN₂, BN, most compounds and interface energies are unchecked. That comparison came before the search was made to favour stoichiometric faces, and a rerun of most of its cases was still worse than predicting none. The calculated gaps of GaN and AlN are 3.15 and 5.61 eV, against a measured 3.43 (Liu et al., MRS Proceedings) and 6.02 (Physical Review B 82, 075208, 2010). So these values are this method's, and aren't known to be a real contact's.", "properties": {}}, "notes": ["with one cell, the barrier is that of the arrangement found, and another search could give a different one", "on this polar face the barrier is rough, as the potential's slope in the semiconductor's middle is followed in a straight line to the face", "every interface is clean and at 0 K; the search lets the outer 3 to 4 Å of each crystal mix, which for a reactive metal can take up most or all of the contact, as that may be only 11 Å thick", "the search is short and can miss the lowest arrangement, and the barriers have no image lowering or band bending", "the k-mesh is shifted to leave out the zone's centre, so states at a band's very edge aren't sampled; a negative barrier means that the Fermi level lies in the band, and its size is rough", "VASP supplied the band edges' small steps from the k-mesh to the true extrema, and the spin–orbit shift", "in choosing the cells, any more or less N than a stoichiometric face has was priced at whichever end of the semiconductor's range of chemical potentials favours it least", "the search could add or remove outer atoms, so the element that meets the contact needn't be the one that usually ends this face"], "electron_barrier_eV": 1.48, "hole_barrier_eV": 1.67, "hse06_band_gap_eV": 3.15, "interface_energy_J_per_m2": 1.18, "interface_energy_with_no_reservoir_J_per_m2": 1.5, "values_are": "means over the cells", "cells_without_a_result": 0, "barrier_standard_error_eV": 0.27, "barrier_standard_error_is": "from the 0.27 eV by which such a contact's cells usually scatter", "chemical_potentials_against_the_elements_eV": {"Ga": -0.65, "N": -0.65, "Pd": -0.63, "Sn": -0.16}, "cells": [{"contact_face": "(001)", "contact_strains_percent": [-1.8, -4.4], "area_angstrom2": 35.2, "formula": "Ga36N36Pd6Sn15", "electron_barrier_eV": 1.48, "hole_barrier_eV": 1.67, "interface_energy_J_per_m2": 1.18, "rough_electron_barrier_at_the_opposite_face_eV": 0.99, "k_mesh": [6, 6, 1], "largest_force_eV_per_angstrom": 0.108, "relaxation_settled": true, "thickest_mixed_layer_angstrom": 0.0, "contact_atoms": 21, "contact_atoms_over_3.6_angstrom_from_the_semiconductors": 13, "structure_from_the_learned_potential": {"lattice_angstrom": [[6.377, 0.0, 0.0], [3.188, 5.523, 0.0], [1.774, -0.985, 36.987]], "species": ["Sn", "Sn", "Sn", "Sn", "Pd", "Pd", "Ga", "Ga", "Ga", "Ga", "N", "N", "N", "N", "Ga", "Ga", "Ga", "Ga", "N", "N", "N", "N", "Ga", "Ga", "Ga", "Ga", "N", "N", "N", "N", "Ga", "Ga", "Ga", "Ga", "N", "N", "N", "N", "Ga", "Ga", "Ga", "Ga", "N", "N", "N", "N", "Ga", "Ga", "Ga", "Ga", "N", "N", "N", "N", "Ga", "Ga", "Ga", "Ga", "N", "N", "N", "N", "Ga", "Ga", "Ga", "Ga", "N", "N", "N", "N", "Ga", "Ga", "Ga", "Ga", "N", "N", "N", "N", "Sn", "Sn", "Sn", "Pd", "Pd", "Sn", "Sn", "Sn", "Sn", "Pd", "Sn", "Sn", "Sn", "Sn", "Pd"], "cartesian_positions_angstrom": [[6.94, 5.236, -14.825], [5.733, 2.169, -14.84], [2.409, 2.434, -13.511], [3.915, 4.955, -13.508], [6.328, 3.706, -12.704], [4.732, 0.953, -12.668], [1.584, 2.753, -10.735], [-0.0, 0.01, -10.731], [3.196, -0.005, -10.714], [4.792, 2.751, -10.7], [3.187, 3.679, -10.102], [1.599, 0.915, -10.084], [6.381, 3.678, -10.026], [4.787, 0.914, -10.012], [3.188, 3.679, -8.108], [1.595, 0.917, -8.102], [6.378, 3.679, -8.056], [4.783, 0.916, -8.048], [4.776, 2.762, -7.467], [1.6, 2.755, -7.477], [3.195, 5.514, -7.475], [3.182, -0.001, -7.463], [0.004, -0.004, -5.502], [1.598, 2.759, -5.504], [3.186, 0.0, -5.494], [4.78, 2.763, -5.496], [4.784, 0.918, -4.882], [6.378, 3.679, -4.881], [1.593, 0.92, -4.878], [3.187, 3.681, -4.877], [4.783, 0.92, -2.917], [6.377, 3.682, -2.917], [1.594, 0.92, -2.917], [3.188, 3.682, -2.917], [0.0, 0.0, -2.277], [1.594, 2.761, -2.277], [3.188, 0.0, -2.277], [4.783, 2.761, -2.277], [0.0, 0.0, -0.32], [1.594, 2.761, -0.32], [3.188, 0.0, -0.32], [4.783, 2.761, -0.32], [4.783, 0.92, 0.32], [6.377, 3.682, 0.32], [1.594, 0.92, 0.32], [3.188, 3.682, 0.32], [4.783, 0.92, 2.277], [6.377, 3.682, 2.277], [1.594, 0.92, 2.277], [3.188, 3.682, 2.277], [0.0, 0.0, 2.917], [1.594, 2.761, 2.917], [3.188, 0.0, 2.917], [4.783, 2.761, 2.917], [0.002, 0.003, 4.867], [1.594, 2.765, 4.867], [3.189, 0.004, 4.866], [4.784, 2.763, 4.868], [4.783, 0.921, 5.51], [6.376, 3.686, 5.508], [1.595, 0.924, 5.507], [3.189, 3.683, 5.506], [3.187, 3.685, 7.454], [6.377, 3.695, 7.457], [4.784, 0.915, 7.461], [1.595, 0.926, 7.458], [7.967, 2.771, 8.089], [4.785, 2.76, 8.091], [3.192, 5.521, 8.098], [3.186, 0.008, 8.114], [4.786, 2.755, 10.027], [7.966, 2.752, 10.038], [3.23, 5.522, 10.051], [3.159, 0.035, 10.078], [3.192, 3.669, 10.669], [4.798, 0.906, 10.676], [6.368, 3.702, 10.676], [1.586, 0.949, 10.706], [5.062, 0.862, 12.803], [6.31, 3.602, 12.815], [3.21, 3.427, 12.838], [1.4, 1.312, 12.924], [3.379, -0.033, 14.649], [1.124, 1.21, 15.549], [8.838, 4.416, 15.77], [4.02, 1.604, 16.705], [5.803, 3.883, 16.681], [1.716, 2.718, 17.844], [8.256, 5.302, 18.922], [1.607, 0.152, 18.91], [6.362, 2.968, 19.997], [3.479, 2.473, 20.004], [3.327, -0.046, 21.171]]}, "structure_relaxed_in_r2scan": {"lattice_angstrom": [[6.377, 0.0, 0.0], [3.188, 5.523, 0.0], [1.79, -0.969, 36.994]], "species": ["Sn", "Sn", "Sn", "Sn", "Pd", "Pd", "Ga", "Ga", "Ga", "Ga", "N", "N", "N", "N", "Ga", "Ga", "Ga", "Ga", "N", "N", "N", "N", "Ga", "Ga", "Ga", "Ga", "N", "N", "N", "N", "Ga", "Ga", "Ga", "Ga", "N", "N", "N", "N", "Ga", "Ga", "Ga", "Ga", "N", "N", "N", "N", "Ga", "Ga", "Ga", "Ga", "N", "N", "N", "N", "Ga", "Ga", "Ga", "Ga", "N", "N", "N", "N", "Ga", "Ga", "Ga", "Ga", "N", "N", "N", "N", "Ga", "Ga", "Ga", "Ga", "N", "N", "N", "N", "Sn", "Sn", "Sn", "Pd", "Pd", "Sn", "Sn", "Sn", "Sn", "Pd", "Sn", "Sn", "Sn", "Sn", "Pd"], "cartesian_positions_angstrom": [[6.916, 5.16, -14.847], [5.659, 2.131, -14.934], [2.363, 2.349, -13.549], [3.869, 4.96, -13.542], [6.245, 3.601, -12.767], [4.671, 0.959, -12.742], [1.569, 2.771, -10.76], [-0.002, 0.021, -10.755], [3.217, 0.013, -10.74], [4.808, 2.751, -10.749], [3.19, 3.681, -10.12], [1.604, 0.926, -10.096], [6.382, 3.705, -10.009], [4.801, 0.923, -9.993], [3.189, 3.682, -8.139], [1.597, 0.923, -8.125], [6.377, 3.69, -8.069], [4.787, 0.921, -8.06], [4.776, 2.77, -7.457], [1.602, 2.762, -7.472], [3.201, 5.516, -7.467], [3.182, 0.009, -7.449], [0.009, -0.001, -5.511], [1.602, 2.763, -5.513], [3.188, 0.006, -5.5], [4.782, 2.768, -5.504], [4.79, 0.923, -4.874], [6.382, 3.683, -4.873], [1.596, 0.926, -4.869], [3.19, 3.685, -4.868], [4.783, 0.92, -2.917], [6.377, 3.682, -2.917], [1.594, 0.92, -2.917], [3.188, 3.682, -2.917], [0.0, 0.0, -2.277], [1.594, 2.761, -2.277], [3.188, 0.0, -2.277], [4.783, 2.761, -2.277], [0.0, 0.0, -0.32], [1.594, 2.761, -0.32], [3.188, 0.0, -0.32], [4.783, 2.761, -0.32], [4.783, 0.92, 0.32], [6.377, 3.682, 0.32], [1.594, 0.92, 0.32], [3.188, 3.682, 0.32], [4.783, 0.92, 2.277], [6.377, 3.682, 2.277], [1.594, 0.92, 2.277], [3.188, 3.682, 2.277], [0.0, 0.0, 2.917], [1.594, 2.761, 2.917], [3.188, 0.0, 2.917], [4.783, 2.761, 2.917], [0.005, 0.0, 4.875], [1.597, 2.762, 4.875], [3.192, 0.002, 4.873], [4.787, 2.761, 4.875], [4.787, 0.92, 5.507], [6.38, 3.685, 5.504], [1.598, 0.922, 5.506], [3.193, 3.682, 5.504], [3.188, 3.679, 7.462], [6.38, 3.69, 7.462], [4.786, 0.909, 7.467], [1.597, 0.921, 7.467], [7.968, 2.765, 8.088], [4.788, 2.756, 8.083], [3.194, 5.516, 8.093], [3.189, 0.003, 8.107], [4.795, 2.755, 10.028], [7.969, 2.747, 10.054], [3.235, 5.518, 10.057], [3.168, 0.029, 10.087], [3.199, 3.662, 10.66], [4.806, 0.906, 10.667], [6.374, 3.698, 10.68], [1.593, 0.939, 10.691], [5.044, 0.914, 12.812], [6.294, 3.621, 12.849], [3.191, 3.462, 12.846], [1.372, 1.331, 12.9], [3.397, -0.028, 14.665], [1.114, 1.247, 15.513], [8.919, 4.364, 15.778], [3.998, 1.622, 16.686], [5.811, 3.869, 16.654], [1.68, 2.698, 17.862], [8.244, 5.339, 18.901], [1.603, 0.094, 18.896], [6.342, 2.942, 19.966], [3.446, 2.481, 19.966], [3.309, -0.062, 21.138]]}}], "notes_on_the_results": {"notes": ["the search could add or remove atoms at the chemical potentials given, as if from a reservoir, and the interface energy includes what that gained; had the two crystals been their only source, with pure elements left over, the same cells would give 1.50 J/m², or less if those elements reacted in turn"]}, "run_times": ["structure search with the learned potential PET-MAD (93 atoms): 586 s on 16 vCPUs (AMD EPYC).", "r²SCAN relaxation in our DFT code (93 atoms): 104 s on 16 vCPUs (AMD EPYC).", "r²SCAN single point in our DFT code (93 atoms): 472 s on 16 vCPUs (AMD EPYC)."]}